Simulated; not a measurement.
{"formula": "Ba4SeS3", "space_group": "Cmmm", "property": "point defect", "of": {"defect": "Ba vacancy", "site": ["Ba", "4j", 0, 0.2473, 0.5]}, "method": {"name": "HSE06 supercell at one k-point, with the atoms held where r²SCAN+rVV10 left them after a search in PBEsol, and corrected for its size", "program": "VASP 6.6.1, with our DFT code for the band gap and the permittivities, and pydefect 0.10.1 for the correction", "known_error": "This sort of defect wasn't checked systematically, but donors' levels deeper than 0.1 eV were 0.3 eV from measured ones on average, and anion vacancies' 0.5 eV; it binds localised holes less deeply than our study in r²SCAN, by up to 2 eV in the widest gaps."}, "notes": ["At a charge of 0 or above, the vacancy's holes can bond the anions around it in many ways. So further starting structures brought those anions together, or moved one towards the empty site. The most promising new structures, if any, were also relaxed in r²SCAN+rVV10, and count where it finds them clearly lower. A still lower one isn't ruled out.", "Only the nearest neighbours are listed, so longer bonds may be left out.", "The remaining notes are on the crystal's structure and ground state.", "The gap in r²SCAN+rVV10 is typically 20 to 30% too narrow, by our tests."], "caution": "Some of these results are doubtful; see the notes after them.", "values": {"host_band_gap_eV": 2.99, "stable_charges": [2, -2], "transition_levels": [{"charges": "+2/-2", "above_valence_band_eV": 0.93, "below_conduction_band_eV": 2.06}]}, "structure": {"cell": {"a": 9.118, "b": 12.894, "c": 4.558}, "sites": [["Ba", "4g", 0.2446, 0, 0], ["Ba", "4j", 0, 0.2473, 0.5], ["Se", "2c", 0.5, 0, 0.5], ["S", "2d", 0, 0, 0.5], ["S", "4e", 0.25, 0.25, 0]], "relaxed_in": "r²SCAN+rVV10", "starting_structure": "a calculated one from the Alexandria database"}, "ground_state": {"method": "r²SCAN+rVV10", "program": "our DFT code", "energy_above_hull_meV_per_atom": 5, "magnetic_order": "none"}, "notes_on_the_results": {"notes": ["Charges from +4 to −2 were calculated, in a supercell of 48 atoms whose images lie 12.1 Å apart. There, at one mean-value k-point, away from Γ, VASP relaxed 46 defect structures with PBEsol, and then, with r²SCAN+rVV10, the best at each charge that the defect held. A relaxation stops, often at its first step in the second functional, once it is predicted to gain under 4 meV more in the first or 8 meV in the second, and that gain is counted. One that runs out of steps may have up to 50 meV left. The size correction (after Kumagai and Oba) uses a static permittivity of 12.7. Of two sites it is on the one that is lowest at a charge of −2, by 0.01 eV in PBEsol. Its other charges were started only there, and on another site its levels may differ.", "VASP then ran HSE06 on seven of the defect's structures and on the perfect cell, with the atoms held. Those are the states that were stable in r²SCAN or might become so, and the hybrid hasn't tested any other charge. The valence-band top is the perfect cell's highest level, moved by r²SCAN's step from its k-point to the true top, and the gap of 3.0 eV is HSE06's by our DFT code.", "As the Fermi level rises through the gap, the defect's charge goes from +2 to −2. (+2/−2) lies 0.93 eV above the valence-band top and 2.06 eV below the conduction-band bottom. It takes more than one electron at once (negative U), and there the charge +1 lies 0.33 eV higher, 0 lies 0.51 eV higher and −1 lies 0.29 eV higher.", "Counting from the valence-band top, the study from r²SCAN+rVV10's energies, in the same gap, has (+2/−1) at 0.76 eV; (−1/−2) at 1.07 eV. That study's energy at a charge of −1 isn't plain r²SCAN's, whose self-interaction tends to spread a carrier. The trapped hole's energy is taken from its orbital, as calculated in the same structure without that carrier.", "At a charge of −2, its 5 nearest S (at first 3.19 to 3.22 Å away) move about 0.2 Å outwards, and its nearest Se (at first 3.26 Å away) moves by under 0.05 Å on average. At a charge of +2, one Se atom nearby moves 2.8 Å, into the empty site, and then has 2 S at 2.26 Å.", "With self-interaction taken out, the study in r²SCAN traps a hole 1.07 eV from the valence-band top, at a charge of −1. Methods can differ by half an eV or more on such a carrier, even on one structure.", "HSE06 often makes so wide a gap too narrow, by a few tenths of an eV or, in the widest, by over 2 eV, so levels may lie further from one edge or both than is given, and one just inside the true gap may be missed."]}, "run_times": {"this_property": ["Our DFT code, r²SCAN single point, 2 runs (8 atoms): 7 s (32 k-points) and 11 s (128 k-points) on 4 vCPUs (AMD EPYC).", "Our DFT code, r²SCAN single point with band energies, 2 runs (8 atoms, 32 k-points): 9 s (bands at 15 k-points) and 15 s (bands at 63 k-points) on 4 vCPUs (AMD EPYC).", "Our DFT code, HSE06 single point with band energies (8 atoms, 45 k-points, bands at 3 k-points): 53 s on 16 vCPUs (Intel Xeon).", "Our DFT code, r²SCAN single point with band energies (8 atoms, 105 k-points, bands at 4 k-points): 14 s on 4 vCPUs (Intel Xeon).", "Our DFT code, r²SCAN DFPT Γ-point phonons, permittivity and Born charges with their ground state (8 atoms, 54 k-points, further k-points of its own for the field's response): 37 s on 16 vCPUs (Intel Xeon).", "pydefect, finite-size charge corrections, 59 runs: 1 to 5 s each on 4 vCPUs, summing to 2.3 min.", "Its runs, timed or not, include those on the perfect crystal, and the semilocal search for the defect's structures."]}}